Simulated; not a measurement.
{"formula": "AgCo2F6", "space_group": "P-1", "property": "band gap", "method": {"name": "HSE06, without phonons or spin–orbit coupling", "program": "dft", "known_error": "In our tests on 44 magnetic insulators of 3d metals, HSE06 missed the measured gap, mostly an edge of absorption, by 0.7 eV on average, and was usually too wide."}, "notes": ["Whether the gap is direct is judged in the zone of the magnetic cell, which is twice as large as the crystal's primitive cell and folds its bands.", "HSE06 can hold up moments and open a false gap in a compound that is really a metal, as many with one d electron or a mixed valence are.", "The remaining notes are on the crystal's structure and ground state.", "r²SCAN+U can choose the wrong magnetic order, or give one to a crystal that really has none."], "values": {"band_gap_eV": 0.77, "gap_type": "indirect", "least_direct_gap_eV": 0.84, "sizes_of_the_largest_moments_within_atomic_spheres_μB": {"Co": 2.64, "Ag": 0.58}}, "structure": {"cell": {"a": 4.713, "b": 5.225, "c": 5.282, "alpha": 117.65, "beta": 92.86, "gamma": 90.95}, "sites": [["Ag", "1a", 0, 0, 0], ["Co", "2i", 0.4985, 0.6647, 0.3298], ["F", "2i", 0.2708, 0.9916, 0.3416], ["F", "2i", 0.275, 0.3387, 0.9862], ["F", "2i", 0.2795, 0.6357, 0.6308]], "relaxed_in": "r²SCAN+U (U = 2.3 eV on Co)", "starting_structure": "a calculated one from the Alexandria database"}, "ground_state": {"method": "r²SCAN+U", "program": "dft", "energy_above_hull_meV_per_atom": 38, "band_gap_eV": 0.2, "magnetic_order": "antiferromagnetic"}, "notes_on_the_results": {"notes": ["The remaining notes are on the crystal's structure and ground state.", "The crystal's relaxation began in space group P-31m with 9 atoms in the primitive cell, and didn't keep that symmetry."]}, "run_times": {"this_property": ["HSE06 single point with band energies, 3 runs (18 atoms, 36 k-points, spin-polarised): from 55 s (bands at 10 k-points) to 68 s (bands at 14 k-points) on 16 vCPUs (AMD EPYC), summing to 3.0 min.", "PBEsol+U single point, 2 runs (18 atoms, 12 k-points, spin-polarised): 8 to 12 s each on 4 vCPUs (AMD EPYC).", "PBEsol+U search for the lowest filling of the orbitals (18 atoms, 12 k-points, spin-polarised, light settings): 48 s on 4 vCPUs (AMD EPYC).", "Together these used 52 vCPU-minutes."]}}